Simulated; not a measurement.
{"formula": "MnB4", "space_group": "P2_1/c", "property": "relaxed structure and ground state", "method": {"name": "vdW-DF-cx", "program": "VASP 6.6.1", "in_general": "The crystal is relaxed with density functional theory in VASP, a plane-wave PAW code, using vdW-DF-cx, a nonlocal van der Waals functional, with spin. DFT starts from a learned potential's guess (PET-MAD or PET-OMat) where that lies near the starting structure, and from the starting structure too where the guess goes far. A few collinear magnetic orders are tried wherever a moment survives, and the relaxation keeps the starting symmetry unless such an order lowers it. All this is at 0 K, for perfectly ordered crystals, without zero-point energy, spin–orbit coupling or a Hubbard U. VASP gives the energies, forces and stresses, and our own optimiser moves the atoms and the cell, with the stress corrected for the finite cutoff."}, "structure": {"cell": {"a": 5.42, "b": 5.352, "c": 5.455, "beta": 114.76}, "sites": [["Mn", "4e", 0.2292, 0.0005, 0.2226], ["B", "4e", 0.1353, 0.6864, 0.3615], ["B", "4e", 0.1706, 0.1302, 0.8243], ["B", "4e", 0.3375, 0.6301, 0.157], ["B", "4e", 0.3711, 0.1809, 0.6242]], "relaxed_in": "vdW-DF-cx", "starting_structure": "a calculated one from the Materials Project", "before_relaxation": {"space_group": "P2_1/c", "cell": {"a": 5.422, "b": 5.327, "c": 5.455, "beta": 114.82}, "sites": [["Mn", "4e", 0.2287, 0.0006, 0.2223], ["B", "4e", 0.1352, 0.6871, 0.362], ["B", "4e", 0.1707, 0.1299, 0.8244], ["B", "4e", 0.3367, 0.6293, 0.1582], ["B", "4e", 0.3706, 0.1814, 0.6255]]}}, "values": {"volume_Å3_per_atom": 7.18, "density_g_per_cm3": 4.54, "formation_energy_eV_per_atom": -0.329, "band_gap_eV": 0.0, "magnetic_order": "none"}, "notes_on_the_results": {"notes": ["Relaxed MnB₄: space group P2_1/c, 20 atoms in the primitive cell, 7.18 Å³ per atom, 4.54 g/cm³", "Neighbours: Mn has 12 B at 2.00 to 2.30 Å and 1 Mn at 2.65 Å. B1 has 4 B at 1.73 to 1.89 Å and 3 Mn (1 at 2.00, 1 at 2.07 and 1 at 2.08 Å). B2 has 5 B at 1.73 to 2.07 Å and 3 Mn (1 at 2.11, 1 at 2.17 and 1 at 2.19 Å). B3 has 5 B at 1.69 to 2.07 Å and 3 Mn (1 at 2.14, 1 at 2.27 and 1 at 2.30 Å). B4 has 4 B at 1.69 to 1.85 Å and 3 Mn (1 at 2.03, 1 at 2.20 and 1 at 2.22 Å).", "DFT ends in this structure both from the starting structure and from a learned potential's guess.", "Formation energy: −0.329 eV per atom, from antiferromagnetic fcc Mn (space group Fm-3m, not its usual form) and α-rhombohedral B (space group R-3m).", "Magnetism: no moments. No lower state came from starting with parallel or opposed spins.", "Band gap (vdW-DF-cx): none, as the valence and conduction bands overlap, by at least 0.07 eV. The density of states at the Fermi level, averaged over about 0.1 eV, is 0.03 per eV per atom."]}, "run_times": {"this_calculation": ["VASP, vdW-DF-cx single point, 20 runs: from 49 s (20 atoms, 32 k-points, spin-polarised, light settings) to 7.4 min (40 atoms, 90 k-points, spin-polarised, light settings) on 32 vCPUs, summing to 67 min.", "The learned potential PET-OMat, finite-difference Hessian to precondition DFT's relaxation, 2 runs (20 atoms): 10 to 12 s each on 4 vCPUs (AMD EPYC).", "VASP, vdW-DF-cx relaxation, 2 runs (20 atoms): 2.7 min (56 k-points, 5 steps) and 6.0 min (144 k-points, 6 steps) on 32 vCPUs (AMD EPYC).", "VASP, vdW-DF-cx single point with band energies (20 atoms, 300 k-points, bands at 1,016 k-points): 9.5 min on 32 vCPUs (AMD EPYC).", "Together these used 45 vCPU-hours."]}}